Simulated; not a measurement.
{"formula": "ZrSi2", "space_group": "Cmcm", "property": "dilute substitutional solute", "of": {"solute": "Cr"}, "method": {"name": "r²SCAN supercell, relaxed in a fixed cell and corrected for its strain", "program": "dft", "known_error": "In pure non-magnetic metals, plain r²SCAN missed 22 measured heats of solution by 0.13 eV on average and up to 0.5, 32 changes of volume by 0.6 Å³ and up to 3.8, with transition metals' the worst, and 18 bindings with a vacancy by 0.07 eV and up to 0.2, and all three heats at saturation were 0.3 to 0.7 eV too high; no compound was checked."}, "notes": ["One atom of Cr took the place of one of Zr or Si in a supercell of 54 atoms that repeats every 9.3 Å, and the atoms were relaxed in the fixed cell. Each of three unlike sites was calculated.", "No site between the atoms was calculated. Each relaxation kept its starting symmetry, so a lower form with less would have been missed. Zero-point motion and the entropy of vibrations are left out.", "An element's sites are numbered in the order in which the structure lists them."], "caution": "Some of these results are doubtful; see the notes after them.", "structure": {"cell": {"a": 3.687, "b": 14.87, "c": 3.666}, "sites": [["Zr", "4c", 0, 0.1059, 0.25], ["Si", "4c", 0, 0.4483, 0.25], ["Si", "4c", 0, 0.7497, 0.25]], "relaxed_in": "r²SCAN", "starting_structure": "a measured one from the Crystallography Open Database"}, "values": {"replaces": "Zr", "heat_of_solution_from_its_element_eV": 0.95, "chemical_potential_of_the_replaced_atom_for_that_heat_from_its_element_eV": -1.97, "heat_of_solution_at_saturation_eV": 1.75, "change_of_volume_Å3_per_solute_atom": -5.9, "solute_moment_μB": 3.0}, "ground_state": {"method": "r²SCAN", "program": "dft", "energy_above_hull_meV_per_atom": 0, "magnetic_order": "none"}, "notes_on_the_results": {"notes": ["Its heat of solution on Zr is 0.95 eV, counted from antiferromagnetic bcc Cr (space group Im-3m). That is for the growth of the host that favours the solute most, with a chemical potential, counted from the element at 0 K, of −1.97 eV for Zr, in equilibrium with elemental Si. It would be 1.33 eV on Si2 and 1.59 eV on Si1, in the growth that favours each. At saturation the heat on Zr is 1.75 eV, with chemical potentials, counted from the elements at 0 K, of −0.78 eV for Cr and −1.95 eV for Zr, in equilibrium with solid CrSi₂ from the Materials Project. The higher that is, the less dissolves. r²SCAN puts the magnetic metal Cr too low in energy beside many of its compounds, so a heat that is counted from it may be some tenths of an eV too high, above all where the solute loses its moment.", "Relaxing moves the nearest atoms: 10 Si by 0.06 Å inwards on average. By the cell's stress and the host's bulk modulus, each atom of Cr would shrink the crystal by 5.9 Å³, or 35% of a mean atom's volume. For the fixed cell's strain, 0.01 eV has been taken off its energy there. The Cr has a moment of 2.95 μB. A real solute's may fluctuate or be screened, which this calculation can't show, and its size and heat depend on it. The cell has a net moment of 3.25 μB, along the solute's."]}, "run_times": {"this_property": ["Choice of a supercell: 2 s on 16 vCPUs (Intel Xeon).", "r²SCAN single point, 3 runs (6 atoms, 1,728 k-points): 17 to 21 s each on 4 vCPUs (AMD EPYC), summing to 55 s.", "r²SCAN single point, 6 runs (54 atoms, spin-polarised): from 29 s (16 k-points) to 3.5 min (192 k-points) on 16 vCPUs (AMD EPYC), summing to 11 min.", "r²SCAN relaxation in a fixed cell, 9 runs (54 atoms, 16 k-points): from 20 s (4 steps) to 91 s (spin-polarised, 5 steps) on 16 vCPUs (AMD EPYC), summing to 6.2 min.", "Together these used 4.7 vCPU-hours.", "Its runs, timed or not, include those on the perfect crystal, but not any shared ones behind its elements' energies and its competing phases."]}}